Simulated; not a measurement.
{"material": "YPdGe", "space_group": "Imm2 (44)", "method": "Plane-wave PAW DFT in our DFT code, on a perfect, fully ordered crystal, which may really be disordered, or stable only at another pressure or temperature. The main method, r²SCAN, relaxed it at 0 K within its space group, and searched its primitive cell for a lower electronic or magnetic state. Its Fermi surface is in r²SCAN, PBEsol, LAK (the meta-GGA of Lebeda, Aschebrock and Kümmel), HSE06 and r²SCAN with spin–orbit coupling, all from that structure and any moments, with no further search. Spin–orbit coupling is left out unless it's named. The interpolated bands were cut into sheets at a row of energies, for a thermal mean at 295 K, and Chambers's formula was summed over the electrons' semiclassical orbits on them, without magnetic breakdown. Except in any section on phonons, the scattering isn't calculated. Every state is assumed to have either the same mean free path λ or the same relaxation time, whose size then cancels from the weak-field Hall coefficient. In r²SCAN, PBEsol, LAK, HSE06 and r²SCAN with spin–orbit coupling the sheets are the program's coarser ones, since the run with the usual ones failed. The Hall tensors for assumed scattering in r²SCAN, PBEsol, LAK, HSE06 and r²SCAN with spin–orbit coupling, at 295 K, and any bands' parts of them, come instead from further runs, in which our own code summed the weak-field limit of Chambers's formula over the sheets' triangles, with no orbits. Those sheets were cut at the usual accuracy, though in PBEsol, LAK, HSE06 and r²SCAN with spin–orbit coupling without the program's optional refinement.", "definitions": "The Hall tensor R is that of E = (R B) × J, and is negative for electrons. Its mean is a third of its trace. The Hall density is 1/|eR|, from that mean, and counts the carriers only for a single round pocket. ρλ is the resistivity times an equal path, and its mean is that of the mean conductivity. The Hall mobility is the size of the mean R over the mean resistivity, so in an anisotropic metal it mixes directions. It's left out where the anisotropy is extreme, or puts it above the mobility for every choice of axes. The ballistic conductance is per area of the named plane. x lies along a, y in the plane of a and b, and z at right angles to both.", "tests": "Our tests, as shares of a Hall tensor's largest component (or of 0.5e-10 m³/C, if that is more), for assumed scattering: in the main method, finer meshes and sheets moved about 4,000 metals' tensors at 0 K by a median 0.3%, about one in 100 by over 10%, and the worst by 56%. Our own sum over the triangles stands in for the orbits where the usual sheets failed, where ρλ differs over tenfold between directions, or where the tensors at 0 and 295 K lie very far apart. In PBEsol, VASP with BoltzTraP2 repeated 131 cells of up to 8 atoms within a median 2.5% for equal paths and 5% for equal times, though a tenth were over about 20% off, and the worst 73%. The finer settings moved the mean transverse magnetoresistance at 100 T nm by a median 0.3% of itself and up to 20%, where it's over 0.001%. HSE06's k-mesh is twice as coarse as the others', and neither it nor the phonons' meshes were tested.", "lab_check": "Our Hall coefficients missed their lab check, which was fixed beforehand for equal paths. In 15 nonmagnetic compounds at room temperature, two of them silicides and none an aluminide, the main method's differed from the measured ones by a median 59%, with one sign wrong, and 5 of 14 elements' signs were wrong too. For equal times the compounds' differed by 57%, with no sign wrong. With the phonons' own scattering they differed by 39%, with no sign wrong, in the 14 that gave a value. Most of the measurements are of films or were read off figures, and three doubtful ones were left out. Other studies of three of our worst misses, which we looked for only afterwards, differ from those used by up to tenfold and lie nearer to ours, so these figures may overstate our errors up to twofold.", "doubts": ["Some of these results are doubtful; see the notes after them."], "with_the_phonons'_scattering": "Its phonons weren't calculated, so its stability is unchecked too.", "Hall_coefficient_at_295_K_for_assumed_scattering_1e-10_m3_C": {"r²SCAN": {"equal_mean_free_paths": {"field along a": 1.07, "field along b": 6.8, "field along c": 6.71, "mean": 4.86}, "equal_relaxation_times": {"field along a": 5.94, "field along b": 14.5, "field along c": 10.6, "mean": 10.3}}, "PBEsol": {"equal_mean_free_paths": {"field along a": 0.869, "field along b": 6.79, "field along c": 6.17, "mean": 4.61}, "equal_relaxation_times": {"field along a": 4.58, "field along b": 14.6, "field along c": 10.4, "mean": 9.86}}, "LAK": {"equal_mean_free_paths": {"field along a": 1.78, "field along b": 6.63, "field along c": 6.72, "mean": 5.05}, "equal_relaxation_times": {"field along a": 8.01, "field along b": 14.3, "field along c": 10.9, "mean": 11.1}}, "HSE06": {"equal_mean_free_paths": {"field along a": -0.05, "field along b": 6.96, "field along c": 5.47, "mean": 4.13}, "equal_relaxation_times": {"field along a": 6.81, "field along b": 14.4, "field along c": 10.1, "mean": 10.5}}, "r²SCAN with spin–orbit coupling": {"equal_mean_free_paths": {"field along a": 0.482, "field along b": 6.96, "field along c": 6.79, "mean": 4.75}, "equal_relaxation_times": {"field along a": 5.7, "field along b": 14.4, "field along c": 10.6, "mean": 10.2}}}, "its_mean_for_equal_paths": {"sign": "All 5 methods with a value have it positive, though they share that assumption.", "range_across_methods_1e-10_m3_C": 0.92, "as_percent_of_their_mean_size": 20.0}, "from_that_mean": {"r²SCAN": {"sign": "as of holes", "Hall_density_1e22_per_cm3": 1.28, "Hall_density_per_atom": 0.25, "Hall_mobility_for_each_nm_of_path_cm2_V_s": 1.85}, "PBEsol": {"sign": "as of holes", "Hall_density_1e22_per_cm3": 1.35, "Hall_density_per_atom": 0.263, "Hall_mobility_for_each_nm_of_path_cm2_V_s": 1.73}, "LAK": {"sign": "as of holes", "Hall_density_1e22_per_cm3": 1.24, "Hall_density_per_atom": 0.241, "Hall_mobility_for_each_nm_of_path_cm2_V_s": 1.92}, "HSE06": {"sign": "as of holes", "Hall_density_1e22_per_cm3": 1.51, "Hall_density_per_atom": 0.294, "Hall_mobility_for_each_nm_of_path_cm2_V_s": 1.56}, "r²SCAN with spin–orbit coupling": {"sign": "as of holes", "Hall_density_1e22_per_cm3": 1.32, "Hall_density_per_atom": 0.256, "Hall_mobility_for_each_nm_of_path_cm2_V_s": 1.8}}, "by_band_in_r²SCAN_for_equal_paths": {"about": "The bands near the Fermi level, upwards in energy, but for those with next to no part. Two that a screw axis sticks together on a face of the zone count as one.", "bands": [{"percent_of_the_conductivity": 0.4, "part_of_the_mean_Hall_coefficient_1e-10_m3_C": 0.448}, {"percent_of_the_conductivity": 2.0, "part_of_the_mean_Hall_coefficient_1e-10_m3_C": 1.46}, {"percent_of_the_conductivity": 16.6, "part_of_the_mean_Hall_coefficient_1e-10_m3_C": 3.39}, {"percent_of_the_conductivity": 23.3, "part_of_the_mean_Hall_coefficient_1e-10_m3_C": -0.042}, {"percent_of_the_conductivity": 20.9, "part_of_the_mean_Hall_coefficient_1e-10_m3_C": 0.141}, {"percent_of_the_conductivity": 18.6, "part_of_the_mean_Hall_coefficient_1e-10_m3_C": -0.239}, {"percent_of_the_conductivity": 18.2, "part_of_the_mean_Hall_coefficient_1e-10_m3_C": -0.305}]}, "magnetoresistance": {"about": "The rise of the resistivity in a field, in % and to no finer than 0.001, for equal paths. It depends only on the field times the path. A mean is over fields and currents along x, y and z. These values have no lab check.", "transverse_mean": {"r²SCAN": {"100 T nm": 3.7, "1000 T nm": 93.0}, "PBEsol": {"100 T nm": 3.8, "1000 T nm": 96.0}, "LAK": {"100 T nm": 3.9, "1000 T nm": 96.0}, "HSE06": {"100 T nm": 3.5, "1000 T nm": 93.0}, "r²SCAN with spin–orbit coupling": {"100 T nm": 3.7, "1000 T nm": 92.0}}, "longitudinal_mean": {"r²SCAN": {"100 T nm": 1.3, "1000 T nm": 21.0}, "PBEsol": {"100 T nm": 1.4, "1000 T nm": 22.0}, "LAK": {"100 T nm": 1.3, "1000 T nm": 19.0}, "HSE06": {"100 T nm": 1.2, "1000 T nm": 21.0}, "r²SCAN with spin–orbit coupling": {"100 T nm": 1.3, "1000 T nm": 21.0}}, "in_r²SCAN_at_100_T_nm": {"field along x": {"current along x": 0.16, "current along y": 5.0, "current along z": 2.6}, "field along y": {"current along x": 0.32, "current along y": 2.0, "current along z": 3.7}, "field along z": {"current along x": 0.41, "current along y": 10.0, "current along z": 1.7}}}, "Fermi_surface": {"r²SCAN": {"rho_lambda_1e-16_ohm_m2": {"along a": 14.3, "along b": 49.0, "along c": 41.3, "mean": 26.2}, "mean_speed_1e5_m_s": 4.94, "ballistic_conductance_1e15_S_m2": {"(001)": 0.211, "(100)": 0.42, "(010)": 0.2, "(110)": 0.414, "(101)": 0.381, "(011)": 0.213, "(111)": 0.376}}, "PBEsol": {"rho_lambda_1e-16_ohm_m2": {"along a": 14.5, "along b": 49.3, "along c": 43.1, "mean": 26.7}, "mean_speed_1e5_m_s": 4.54, "ballistic_conductance_1e15_S_m2": {"(001)": 0.205, "(100)": 0.413, "(010)": 0.198, "(110)": 0.407, "(101)": 0.375, "(011)": 0.207, "(111)": 0.37}}, "LAK": {"rho_lambda_1e-16_ohm_m2": {"along a": 14.4, "along b": 48.4, "along c": 41.3, "mean": 26.2}, "mean_speed_1e5_m_s": 4.94, "ballistic_conductance_1e15_S_m2": {"(001)": 0.211, "(100)": 0.419, "(010)": 0.201, "(110)": 0.413, "(101)": 0.38, "(011)": 0.214, "(111)": 0.375}}, "HSE06": {"rho_lambda_1e-16_ohm_m2": {"along a": 14.8, "along b": 48.2, "along c": 39.6, "mean": 26.4}, "mean_speed_1e5_m_s": 5.67, "ballistic_conductance_1e15_S_m2": {"(001)": 0.216, "(100)": 0.412, "(010)": 0.201, "(110)": 0.406, "(101)": 0.373, "(011)": 0.218, "(111)": 0.368}}, "r²SCAN with spin–orbit coupling": {"rho_lambda_1e-16_ohm_m2": {"along a": 14.3, "along b": 50.2, "along c": 41.5, "mean": 26.4}, "mean_speed_1e5_m_s": 4.89, "ballistic_conductance_1e15_S_m2": {"(001)": 0.209, "(100)": 0.419, "(010)": 0.197, "(110)": 0.413, "(101)": 0.38, "(011)": 0.212, "(111)": 0.375}}}, "at_0_K": {"Hall_coefficient_1e-10_m3_C": {"r²SCAN": {"equal_mean_free_paths": {"field along a": 0.644, "field along b": 6.38, "field along c": 7.67, "mean": 4.9}, "equal_relaxation_times": {"field along a": 5.62, "field along b": 14.5, "field along c": 10.7, "mean": 10.3}}}, "largest_change_of_a_component_with_finer_meshes_and_sheets_in_r²SCAN": {"equal_mean_free_paths": {"1e-10_m3_C": 0.021, "percent_of_the_largest_component": 0.3}, "equal_relaxation_times": {"1e-10_m3_C": 0.023, "percent_of_the_largest_component": 0.2}}}, "copper_calculated_likewise": {"Hall_coefficient_at_295_K_1e-10_m3_C": {"with_the_phonons'_scattering": {"r²SCAN": -0.399, "PBEsol": -0.389, "RPBE": -0.477}, "equal_mean_free_paths": {"r²SCAN": -0.357, "PBEsol": -0.358, "LAK": -0.35, "HSE06": -0.375}, "equal_relaxation_times": {"r²SCAN": -0.452, "PBEsol": -0.453, "LAK": -0.444, "HSE06": -0.472}}, "transverse_magnetoresistance_at_100_T_nm_percent": {"r²SCAN": 0.027, "PBEsol": 0.027, "LAK": 0.027, "HSE06": 0.028}}, "structure_in_r²SCAN": {"conventional_cell": {"lengths_A": [4.3789, 21.0719, 7.5877], "angles_deg": [90.0, 90.0, 90.0]}, "primitive_vectors_A": [[-2.1895, 10.5359, 3.7939], [2.1895, -10.5359, 3.7939], [2.1895, 10.5359, -3.7939]], "fractional_sites": [["Y", 0.0003, 0.0003, 0.0], ["Y", 0.5836, 0.0836, 0.5], ["Y", 0.2503, 0.0838, 0.1665], ["Y", 0.9173, 0.0838, 0.8335], ["Y", 0.3413, 0.0086, 0.3327], ["Y", 0.6759, 0.0086, 0.6673], ["Pd", 0.4444, 0.3725, 0.0719], ["Pd", 0.3007, 0.3725, 0.9281], ["Pd", 0.9496, 0.7163, 0.2333], ["Pd", 0.483, 0.7163, 0.7667], ["Pd", 0.7726, 0.3768, 0.3958], ["Pd", 0.9809, 0.3768, 0.6042], ["Ge", 0.7985, 0.7044, 0.0941], ["Ge", 0.6102, 0.7044, 0.9059], ["Ge", 0.652, 0.3872, 0.2648], ["Ge", 0.1224, 0.3872, 0.7352], ["Ge", 0.1393, 0.7038, 0.4355], ["Ge", 0.2683, 0.7038, 0.5645]]}, "notes_on_the_results": {"doubts": ["In HSE06 the program warned of a possible lower state, with a gap or unpaired spins, though true metals can get that warning too. None was searched for.", "In r²SCAN its ρλ differs 3.4-fold between directions, so a polycrystal's Hall coefficient can lie far from this mean."]}, "run_times": ["relaxation of the crystal in our DFT code, with no result as it ran out of memory: 77 s on 32 vCPUs (AMD EPYC).", "relaxation of the crystal in our DFT code, with no result as it ran out of memory: 288 s on one H100.", "relaxation of the crystal in our DFT code, with no result as it ran out of memory: 169 s on 60 vCPUs (Intel Xeon).", "r²SCAN relaxation of the crystal, with a search for lower electronic states, in our DFT code (18 atoms): 409 s on 32 vCPUs (Intel Xeon).", "r²SCAN Fermi sheets at 295 K, with their orbits in a magnetic field, in our DFT code, in which at least one calculation stopped for want of memory: 372 s on 16 vCPUs (AMD EPYC).", "r²SCAN Fermi sheets at 295 K, with their orbits in a magnetic field, in our DFT code (18 atoms): 606 s on 16 vCPUs (Intel Xeon).", "r²SCAN Fermi sheets at 0 K, with their orbits in a magnetic field, in our DFT code (18 atoms): 574 s on 16 vCPUs (Intel Xeon).", "PBEsol Fermi sheets at 295 K, with their orbits in a magnetic field, in our DFT code, in which at least one calculation stopped for want of memory: 893 s on 16 vCPUs (Intel Xeon).", "PBEsol Fermi sheets at 295 K, with their orbits in a magnetic field, in our DFT code (18 atoms): 136 s on 16 vCPUs (AMD EPYC).", "LAK Fermi sheets at 295 K, with their orbits in a magnetic field, in our DFT code, in which at least one calculation stopped for want of memory: 1,343 s on 16 vCPUs (Intel Xeon).", "LAK Fermi sheets at 295 K, with their orbits in a magnetic field, in our DFT code (18 atoms): 530 s on 16 vCPUs (Intel Xeon).", "HSE06 Fermi sheets at 295 K, with their orbits in a magnetic field, in our DFT code, in which at least one calculation stopped for want of memory: 3,284 s on 16 vCPUs (Intel Xeon).", "HSE06 Fermi sheets at 295 K, with their orbits in a magnetic field, in our DFT code (18 atoms): 288 s on 16 vCPUs (AMD EPYC).", "r²SCAN with spin–orbit coupling Fermi sheets at 295 K, with their orbits in a magnetic field, in our DFT code, in which at least one calculation stopped for want of memory, 2 runs: 190 to 235 s each on 16 vCPUs (Intel Xeon).", "r²SCAN with spin–orbit coupling Fermi sheets at 295 K, with their orbits in a magnetic field, in our DFT code, in which at least one calculation stopped for want of memory: 731 s on 32 vCPUs (Intel Xeon).", "r²SCAN with spin–orbit coupling Fermi sheets at 295 K, with their orbits in a magnetic field, in our DFT code (18 atoms): 467 s on 32 vCPUs (AMD EPYC).", "r²SCAN Fermi sheets at 0 K, with their orbits in a magnetic field, in our DFT code, in which at least one calculation stopped for want of memory: 52 s on 16 vCPUs (Intel Xeon).", "r²SCAN Fermi sheets at 0 K, with their orbits in a magnetic field, in our DFT code (18 atoms): 336 s on 32 vCPUs (AMD EPYC).", "r²SCAN Fermi sheets at 295 K, for the sum over their triangles, in our DFT code, in which at least one calculation stopped for want of memory (18 atoms): 534 s on 16 vCPUs (Intel Xeon).", "r²SCAN Fermi sheets at 295 K, for the sum over their triangles, in our DFT code (18 atoms): 653 s on 32 vCPUs (AMD EPYC).", "PBEsol Fermi sheets at 295 K, for the sum over their triangles, in our DFT code (18 atoms): 186 s on 16 vCPUs (AMD EPYC).", "LAK Fermi sheets at 295 K, for the sum over their triangles, in our DFT code (18 atoms): 370 s on 16 vCPUs (AMD EPYC).", "HSE06 Fermi sheets at 295 K, for the sum over their triangles, in our DFT code (18 atoms): 2,167 s on 16 vCPUs (Intel Xeon).", "r²SCAN with spin–orbit coupling Fermi sheets at 295 K, for the sum over their triangles, in our DFT code, in which at least one calculation stopped for want of memory: 194 s on 16 vCPUs (Intel Xeon).", "r²SCAN with spin–orbit coupling Fermi sheets at 295 K, for the sum over their triangles, in our DFT code, in which at least one calculation stopped for want of memory: 348 s on 32 vCPUs (AMD EPYC).", "r²SCAN with spin–orbit coupling Fermi sheets at 295 K, for the sum over their triangles, in our DFT code (18 atoms): 661 s on 32 vCPUs (AMD EPYC)."]}